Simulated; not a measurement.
{"formula": "Fe6AlSi", "space_group": "P4/mmm", "property": "magnetic moments under pressure", "method": {"name": "r²SCAN, from cells of slightly less and more volume with the shape and atoms relaxed, at 0 K", "program": "dft", "known_error": "In our tests of r²SCAN on three strongly magnetic metals, the net moment's fall with pressure was within 12% of the measured one in two of them, but three times too small in YFe₂, and in 29 crystals whose d ln m/d ln V was 1 or more, another meta-GGA found no magnetic order in half, and typically differed by a factor of two in the rest."}, "notes": ["The remaining notes are on the crystal's structure and ground state.", "r²SCAN puts the magnetic metals Cr, Fe and Co too low in energy beside many of their compounds, so one that has been made can seem unstable, most of all where that element is among its competing phases.", "r²SCAN can give a metal moments that are too large, or that the real one lacks, and can choose the wrong order."], "caution": "Some of these results are doubtful; see the notes after them.", "values": {"log_moment_slope_with_log_volume": 0.68, "hydrostatic_bulk_modulus_GPa": 169}, "structure": {"cell": {"a": 4.186, "c": 5.356}, "sites": [["Fe", "1a", 0, 0, 0], ["Fe", "1d", 0.5, 0.5, 0.5], ["Fe", "4i", 0, 0.5, 0.2398], ["Al", "1b", 0, 0, 0.5], ["Si", "1c", 0.5, 0.5, 0]], "relaxed_in": "r²SCAN", "starting_structure": "a calculated one from the Open Quantum Materials Database"}, "ground_state": {"method": "r²SCAN", "program": "dft", "energy_above_hull_meV_per_atom": 22, "magnetic_order": "ferromagnetic"}, "notes_on_the_results": {"notes": ["With 2% less and more volume (steps of 0.02 in ln V), and the shape and atoms relaxed, in the same magnetic order, the pressure changes by +3.46 and −3.31 GPa, which is a bulk modulus of 169 GPa. Each 1% of volume changes a by 0.41% and c by 0.18%.", "The integral of the spin density's size, which is 2.04 μB per atom, changes by −1.46% when squeezed and by +1.26% when stretched, so d ln m/d ln V is 0.68. The net moment changes by −0.190 and +0.149 μB per formula unit.", "In this method a strain lowers the structure's energy, so it is mechanically unstable, and these results are for it with its symmetry kept.", "The remaining notes are on the crystal's structure and ground state.", "Another structure of this formula, one built by analogy with a form of Ni₆AlSi, in space group P4/mmm too but with its atoms arranged differently, lies 13 meV per atom below the crystal."]}, "run_times": {"this_property": ["r²SCAN relaxation in a fixed cell, 7 runs (8 atoms, 972 k-points, spin-polarised): from 13 s (2 steps) to 19 s (3 steps) on 16 vCPUs (AMD EPYC), summing to 1.9 min."]}}